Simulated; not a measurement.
{"formula": "C8H9Cl2NO4", "space_group": "P-1", "property": "band gap", "method": {"name": "HSE06, without phonons or spin–orbit coupling, but for the values that name the coupling", "program": "dft", "known_error": ""}, "notes": ["HSE06's band edges were sought on its k-mesh, at points where the ground state's bands lie at or near their edges, and where its own levels pointed to a narrower gap. So a place that symmetry doesn't fix is usually taken from those bands, and is only rough.", "Coordinates of k are in the reciprocal axes of the conventional cell."], "structure": {"cell": {"a": 6.882, "b": 7.011, "c": 10.304, "alpha": 99.49, "beta": 95.47, "gamma": 89.68}, "sites": [["C", "2i", 0.0163, 0.2522, 0.0357], ["C", "2i", 0.0168, 0.2943, 0.7617], ["C", "2i", 0.1529, 0.8063, 0.0485], ["C", "2i", 0.1551, 0.7813, 0.1951], ["C", "2i", 0.174, 0.3523, 0.8496], ["C", "2i", 0.1785, 0.3351, 0.9934], ["C", "2i", 0.3901, 0.7929, 0.6387], ["C", "2i", 0.4456, 0.249, 0.4491], ["H", "2i", 0.2994, 0.6651, 0.6359], ["H", "2i", 0.2969, 0.9086, 0.6103], ["H", "2i", 0.3518, 0.1218, 0.4415], ["H", "2i", 0.366, 0.8741, 0.8454], ["H", "2i", 0.356, 0.3678, 0.4214], ["H", "2i", 0.4292, 0.4562, 0.8915], ["H", "2i", 0.4354, 0.2442, 0.1888], ["H", "2i", 0.4521, 0.0153, 0.2115], ["H", "2i", 0.495, 0.7113, 0.4482], ["O", "2i", 0.3032, 0.83, 0.2685], ["O", "2i", 0.3022, 0.8768, 0.0162], ["O", "2i", 0.3296, 0.3981, 0.0648], ["O", "2i", 0.3316, 0.4267, 0.8143], ["N", "2i", 0.4702, 0.8562, 0.7785], ["Cl", "2i", 0.0246, 0.2217, 0.1995], ["Cl", "2i", 0.0167, 0.314, 0.5975]], "relaxed_in": "r²SCAN+rVV10", "starting_structure": "a measured one from the Crystallography Open Database"}, "values": {"band_gap_eV": 2.28, "gap_type": "direct", "valence_top_at": "near k = (0, 0.48, −0.32)", "conduction_bottom_at": "near k = (0, 0.48, −0.32)", "least_direct_gap_eV": 2.28, "band_gap_with_spin_orbit_eV": 2.28}, "ground_state": {"method": "r²SCAN+rVV10", "program": "dft", "energy_above_hull_meV_per_atom": 258, "band_gap_eV": 1.53, "magnetic_order": "none"}, "notes_on_the_results": {"notes": ["The valence bands are as high at the zone-boundary point k = (0, 0.5, 0), to within 0.01 eV.", "The conduction bands are as low at the zone-boundary point k = (0, 0.5, −0.5), to within 0.01 eV.", "Spin–orbit coupling doesn't change the gap in r²SCAN on this structure, and so is taken not to change HSE06's.", "The remaining notes are on the crystal's structure and ground state.", "Its volume ends 7% smaller than in the measured structure from which it began. The calculation leaves out thermal and zero-point expansion."]}, "run_times": {"this_property": ["HSE06 single point with band energies (48 atoms, 24 k-points, bands at 5 k-points): 20 s on 32 vCPUs (AMD EPYC).", "r²SCAN single point, 2 runs (48 atoms): 19 s (24 k-points) and 23 s (90 k-points) on 16 vCPUs (Intel Xeon).", "r²SCAN single point with band energies, 3 runs (48 atoms, 24 k-points): from 19 s (bands at 30 k-points) to 29 s (bands at 108 k-points) on 16 vCPUs (Intel Xeon), summing to 72 s.", "r²SCAN+SOC single point with band energies (48 atoms, 24 k-points, with a search for the band edges over many further k-points): 61 s on 16 vCPUs (Intel Xeon).", "Together these used 57 vCPU-minutes.", "Of these, the runs added for a study of the band edges with spin–orbit coupling (methods run: r²SCAN, r²SCAN+SOC) used 47 vCPU-minutes.", "A calculation may also rest on runs that weren't added for it."]}}